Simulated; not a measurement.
{"formula": "SrIrGa4", "space_group": "Cmcm", "property": "plasma frequency and Fermi velocity", "method": {"name": "r²SCAN", "program": "The DFT code and BoltzTraP2 26.3.1", "known_error": "In our tests on 28 metals, its plasma frequencies missed the measured ones by 13% in the median and were mostly too high, most of all in the magnets Fe and FeSn, at 1.7 and 2.6 times the measured."}, "notes": ["BoltzTraP2 interpolated the bands from 436 irreducible k-points. The sums over the Fermi surface are at 300 K, without spin–orbit coupling. The plasma frequency is Drude's, unscreened. All electrons are taken to have one mean free path λ, which isn't calculated. Correlations that make electrons heavier are left out."], "structure": {"cell": {"a": 4.269, "b": 16.241, "c": 6.748}, "sites": [["Sr", "4c", 0, 0.3796, 0.25], ["Ir", "4c", 0, 0.7207, 0.25], ["Ga", "4a", 0, 0, 0], ["Ga", "4c", 0, 0.5695, 0.25], ["Ga", "8f", 0, 0.1874, 0.0523]], "relaxed_in": "r²SCAN", "starting_structure": "a calculated one from the Alexandria database"}, "values": {"plasma_frequency_eV": 4.43, "rms_fermi_velocity_1e5_m_per_s": 6.13, "resistivity_times_mean_free_path_1e-16_ohm_m2": 16.4, "lowest_plasma_frequency_eV": 3.51, "highest_plasma_frequency_eV": 5.55, "resistivity_times_mean_free_path_along_best_axis_1e-16_ohm_m2": 10.5, "resistivity_times_mean_free_path_along_worst_axis_1e-16_ohm_m2": 25.2}, "ground_state": {"method": "r²SCAN", "program": "dft", "energy_above_hull_meV_per_atom": 83, "magnetic_order": "none"}, "notes_on_the_results": {"notes": ["The plasma frequency is 5.55 eV along a, 3.98 along c and 3.51 along b, with a root mean square of 4.43. On their own k-mesh, these sums have 0.39 states per eV and atom at the Fermi level.", "The resistivity times λ is 10.5 × 10⁻¹⁶ Ω m² along a, 20.9 along c and 25.2 along b, with a harmonic mean of 16.4.", "The remaining notes are on the crystal's structure and ground state.", "Another structure of this formula, one built by analogy with a form of SrIrIn₄, in space group Pmma, lies 45 meV per atom below the crystal."]}, "run_times": {"this_property": ["r²SCAN single point with band energies, 5 runs (12 atoms, 200 k-points): from 12 s (bands at 80 k-points) to 21 s (bands at 320 k-points) on 16 vCPUs, summing to 83 s.", "BoltzTraP2, band interpolation and Boltzmann transport, 3 runs (12 atoms, 8 bands): from 5 s (80 irreducible k-points) to 8 s (168 irreducible k-points) on 4 vCPUs (Intel Xeon), summing to 20 s.", "Together these used 23 vCPU-minutes."]}}